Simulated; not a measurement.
{"molecule": "Ni(NH2)2", "what": "How diamidonickel ionises, takes up an electron and breaks into ions, in the gas", "formula": "H4N2Ni", "ligands": {"NH2": "amido"}, "about": "Each species is calculated as one molecule in vacuum, in its lowest form found. Molecules are chosen to fill series, and some have never been made.", "series": ["The ions of M(NH2)2, in the gas", "The ions of Ni(NH2)X, in the gas", "The ions of NiX2, in the gas", "The ions of NiF₂₋ₙ(NH2)ₙ, in the gas", "The ions of NiCl₂₋ₙ(NH2)ₙ, in the gas", "The ions of NiBr₂₋ₙ(NH2)ₙ, in the gas", "The ions of NiI₂₋ₙ(NH2)ₙ, in the gas", "Ions by the loss of NH2 from M(NH2)2, in the gas", "Ions by the loss of NH2 from Ni(NH2)X, in the gas", "Ions by the loss of X from Ni(NH2)X, in the gas", "Ions by the loss of X from NiX2, in the gas"], "method": {"program": "PySCF 2.15.1, with density fitting. Our own code converges most of its orbitals, by direct minimisation, moves the atoms, and does some of its sums in a faster order.", "structures": "Relaxed in ωB97X-D3(BJ) and def2-TZVP (def2-SVP on C and H past 12 atoms), with core potentials beyond Kr, and with diffuse s and p functions for an anion. Differences of its forces gave the harmonic vibrations. Hirshfeld's charges and spins rest on spherical, spin-restricted Hartree–Fock atoms in their ground configurations, with fractional fillings.", "search": "A neutral's shapes, conformers and spins were searched with the learned potential OrbMol-v2, and then with DFT. Each ion was relaxed in its likely spins, first in def2-SVP, from the neutral's structure, from forms that the potential proposed and, with up to 8 atoms, from stretched and bent ones. It's the lowest form that any start reached, even if its bonds changed. Other isomers weren't searched for, and may lie lower.", "energies": "Differences of single points on those structures, with all electrons and scalar relativity (X2C), in x2c-TZVPPall with diffuse s, p and d functions (on H, x2c-TZVPall with a diffuse s). Each electronic state is the lowest found in ωB97X-D3(BJ), and the other methods start from it. Open shells are unrestricted, and so is a singlet where that was found to lower it. The main method is ωB97M-V, whose VV10 term is added after convergence, and B2GP-PLYP is a double hybrid. Each species has the spin that is lowest in ωB97M-V, unless all three other functionals put another lower. PBE0, and r²SCAN more so, tend to spread a hole or an extra electron too widely, which makes such ions too stable. An anion counts only if it holds its electron, in ωB97M-V and at its own structure, since the energy of one that doesn't depends on the basis.", "CCSD(T)": "On BHandHLYP's determinant of the same state, in x2c-QZVPPall with diffuse s to f functions (on H, x2c-TZVPPall with diffuse s and p). The empty orbitals are cut to the natural ones with fillings over about 10⁻⁴, and MP2 adds the rest. The valence is correlated, with the outer core of groups 1 to 12 and the filled d shell of groups 13 and 14. It isn't extrapolated to a complete basis.", "shared_terms": "Every method's value includes the same spin–orbit shift, from two-component X2C with Boettger's screening, in a split-valence basis, with 30% exact and 70% non-collinear Slater exchange, whose spin part is scaled where a transition metal's spin would otherwise change. In tests that scaling itself lowered a state by up to 0.14 eV (2% of an ionisation energy), and which states had it isn't recorded. The shift can also miss much of a degenerate level's lowering, which matters most in small radicals of heavy metals. Adiabatic values and thresholds are for 0 K, with the same unscaled zero-point energies. Vertical ones have none. An affinity is positive where the anion lies below the neutral.", "neutrals_whose_search_was_refined_in_PBE0-D3(BJ)_in_dft": ["NH2"]}, "checks_against_measurements": ["On 24 measured vertical ionisation energies of transition metals' compounds (d⁰ and d¹⁰ halides and oxides, metallocenes and two carbonyls), ωB97M-V is off by a mean of 0.22 eV (2.3%), which passes the limit of 5% that was set beforehand, as do its trends. It had no case like this one, so this counts as unchecked.", "On 23 measured adiabatic ionisation energies of transition metals' compounds (small oxides, carbonyls, Cp compounds and three monofluorides), ωB97M-V is off by a mean of 0.22 eV (2.9%), which passes the limit of 5% that was set beforehand, as do its trends. It had no case like this one, so this counts as unchecked.", "On 36 measured adiabatic electron affinities of transition metals' compounds (mostly oxides and carbonyls, with only two halides), ωB97M-V is off by a mean of 0.20 eV (9.8%), which passes the limit of 12% that was set beforehand, as do its trends. It had no case like this one, so this counts as unchecked.", "On 14 measured vertical detachment energies (two thirds of them of metal halides' closed-shell anions), ωB97M-V is off by a mean of 0.13 eV (2.7%), but that is too few to judge. It gave no value for 1 more. Its mean signed error is -2.0%, and its largest is 0.22 eV. Its differences between related molecules are 17% off, and 5 of the 5 that are clearly not zero have the right sign. The other methods' mean errors are PBE0-D3(BJ) 11.1% on 14, r²SCAN-D4 15.0% on 14, B2GP-PLYP-D3(BJ) 5.4% on 14, CCSD(T) 1.2% on 14.", "On 16 measured thresholds of dissociative ionisation (of halomethanes, three hydrides and three carbonyls), ωB97M-V is off by a mean of 0.25 eV (2.1%), which passes the limit of 3% that was set beforehand, as do its trends. It had no case like this one, so this counts as unchecked.", "Vertical affinities and the other thresholds have no check of their own."], "check_of_the_search": "120 of these molecules, of up to 25 atoms, were drawn at random and calculated again from other starts, with twice the search. Of 63 main-group ones, 59 kept their ionisation energies and adiabatic affinity within 0.05 eV (about 0.5% of an ionisation energy), and in 1 a value changed by over 0.2 eV or only one search found the ion. Of 57 with a transition metal, 54 kept their ionisation energies and adiabatic affinity within 0.05 eV (about 0.5% of an ionisation energy), and in none a value changed by over 0.2 eV or only one search found the ion.", "check_in_a_second_code": "Psi4 1.11 repeated ωB97M-V's single points for 56 small molecules drawn at random, from its own first guess and with no search for the electronic state. Of 99 adiabatic ionisation energies and affinities, 88 agree within 0.02 eV (about 0.2% of an ionisation energy, or 1% of an affinity), and 9 differ by over 0.1 eV. In 8 of those Psi4's total energies are the higher, as they would be if it stopped in a higher state. The median difference is 0.3 meV. ", "doubts": ["Some of these results are doubtful; see the notes after them."], "ionisation": {"vertical_ionisation_energy": {"eV": {"ωB97M-V": 8.38, "PBE0-D3(BJ)": 8.22, "r²SCAN-D4": 8.05, "B2GP-PLYP-D3(BJ)": 8.63, "CCSD(T)": 8.37}, "agreement": "They agree on its sign, and span 0.58 eV (7% of ωB97M-V's).", "of_which_eV": {"spin–orbit": -0.02}}, "adiabatic_ionisation_energy": {"eV": {"ωB97M-V": 8.35, "PBE0-D3(BJ)": 8.2, "r²SCAN-D4": 8.07, "B2GP-PLYP-D3(BJ)": 8.53, "CCSD(T)": 8.37}, "agreement": "They agree on its sign, and span 0.46 eV (6% of ωB97M-V's).", "of_which_eV": {"zero-point": -0.02, "spin–orbit": 0.0}}, "the_ion's_relaxation_from_the_neutral's_structure_in_ωB97M-V_eV": -0.04, "the_orbital_that_is_emptied_in_ωB97M-V": {"percent_on": {"N 2p": 84, "Ni 3d": 15}, "rms_radius_Å": 1.3, "without_that_electron_it_is_a": "doublet"}}, "attachment": {"vertical_electron_affinity": {"eV": {"ωB97M-V": 1.11, "PBE0-D3(BJ)": 1.02, "r²SCAN-D4": 1.06, "B2GP-PLYP-D3(BJ)": 0.84, "CCSD(T)": 1.38}, "agreement": "They agree on its sign, and span 0.54 eV (49% of ωB97M-V's).", "of_which_eV": {"spin–orbit": -0.01}}, "adiabatic_electron_affinity": {"eV": {"ωB97M-V": 1.23, "PBE0-D3(BJ)": 1.1, "r²SCAN-D4": 1.12, "B2GP-PLYP-D3(BJ)": 1.05, "CCSD(T)": 1.45}, "agreement": "They agree on its sign, and span 0.40 eV (33% of ωB97M-V's).", "of_which_eV": {"zero-point": 0.1, "spin–orbit": -0.01}}, "anion's_vertical_detachment_energy": {"eV": {"ωB97M-V": 1.2, "PBE0-D3(BJ)": 1.09, "r²SCAN-D4": 1.11, "B2GP-PLYP-D3(BJ)": 1.05, "CCSD(T)": 1.46}, "agreement": "They agree on its sign, and span 0.41 eV (34% of ωB97M-V's).", "of_which_eV": {"spin–orbit": -0.01}}, "the_ion's_relaxation_from_the_neutral's_structure_in_ωB97M-V_eV": -0.02, "the_extra_electron's_orbital_in_the_relaxed_anion_in_ωB97M-V": {"percent_on": {"Ni 3d": 76, "Ni 4s": 21}, "rms_radius_Å": 1.2, "without_that_electron_it_is_a": "triplet"}}, "breaking": {"a_threshold_is": "The least energy that an electron has to bring, for two parts at rest in their lowest forms. An ion can appear later than that, since no barrier or rate of breaking is calculated, and attachment happens only at the molecule's resonances, which aren't calculated either. A negative threshold means that the step gives out energy. To break a bond into neutrals or an ion pair, an electron usually has to excite the molecule first, which can take several eV more than the energy given. Only the breaks that are listed were calculated, and another, such as one within a ligand or the loss of H2 or HX, may need less.", "breaks": [{"parts": [{"species": "Ni(NH2)", "name": "amidonickel", "spins": {"Ni(NH2)": "doublet", "Ni(NH2)⁺": "triplet", "Ni(NH2)⁻": "triplet"}, "in_ωB97M-V_eV": {"adiabatic ionisation energy": 7.58, "adiabatic electron affinity": 0.69}}, {"species": "NH2", "name": "amino radical", "spins": {"NH2": "doublet", "NH2⁺": "triplet", "NH2⁻": "singlet"}, "in_ωB97M-V_eV": {"adiabatic ionisation energy": 11.11, "adiabatic electron affinity": 0.67}}], "thresholds": [{"bond dissociation energy at 0 K": "Ni(NH2)2 → Ni(NH2) + NH2", "eV": {"ωB97M-V": 3.29, "PBE0-D3(BJ)": 3.33, "r²SCAN-D4": 3.42, "B2GP-PLYP-D3(BJ)": 3.8, "CCSD(T)": 3.37}, "agreement": "They agree on its sign, and span 0.51 eV (16% of ωB97M-V's).", "of_which_eV": {"zero-point": -0.2, "spin–orbit": 0.01}}, {"dissociative ionisation": "e⁻ + Ni(NH2)2 → Ni(NH2)⁺ + NH2 + 2 e⁻", "eV": {"ωB97M-V": 10.87, "PBE0-D3(BJ)": 10.83, "r²SCAN-D4": 11.0, "B2GP-PLYP-D3(BJ)": 10.45, "CCSD(T)": 11.0}, "agreement": "They agree on its sign, and span 0.55 eV (5% of ωB97M-V's).", "of_which_eV": {"zero-point": -0.18, "spin–orbit": 0.0}, "dissociation_energy_of_Ni(NH2)2⁺_into_these_in_ωB97M-V_eV": 2.52}, {"dissociative ionisation": "e⁻ + Ni(NH2)2 → Ni(NH2) + NH2⁺ + 2 e⁻", "eV": {"ωB97M-V": 14.4, "PBE0-D3(BJ)": 14.43, "r²SCAN-D4": 14.5, "B2GP-PLYP-D3(BJ)": 14.88, "CCSD(T)": 14.5}, "agreement": "They agree on its sign, and span 0.48 eV (3% of ωB97M-V's).", "of_which_eV": {"zero-point": -0.26, "spin–orbit": 0.01}, "dissociation_energy_of_Ni(NH2)2⁺_into_these_in_ωB97M-V_eV": 6.05}, {"dissociative attachment": "e⁻ + Ni(NH2)2 → Ni(NH2)⁻ + NH2", "eV": {"ωB97M-V": 2.6, "PBE0-D3(BJ)": 2.55, "r²SCAN-D4": 2.59, "B2GP-PLYP-D3(BJ)": 2.75, "CCSD(T)": 2.68}, "agreement": "They agree on its sign, and span 0.20 eV (8% of ωB97M-V's).", "of_which_eV": {"zero-point": -0.22, "spin–orbit": 0.0}, "dissociation_energy_of_Ni(NH2)2⁻_into_these_in_ωB97M-V_eV": 3.83}, {"dissociative attachment": "e⁻ + Ni(NH2)2 → Ni(NH2) + NH2⁻", "eV": {"ωB97M-V": 2.62, "PBE0-D3(BJ)": 2.79, "r²SCAN-D4": 2.89, "B2GP-PLYP-D3(BJ)": 3.15, "CCSD(T)": 2.65}, "agreement": "They agree on its sign, and span 0.53 eV (20% of ωB97M-V's).", "of_which_eV": {"zero-point": -0.21, "spin–orbit": 0.01}, "dissociation_energy_of_Ni(NH2)2⁻_into_these_in_ωB97M-V_eV": 3.85}, {"ion pair": "e⁻ + Ni(NH2)2 → Ni(NH2)⁺ + NH2⁻ + e⁻", "eV": {"ωB97M-V": 10.2, "PBE0-D3(BJ)": 10.29, "r²SCAN-D4": 10.47, "B2GP-PLYP-D3(BJ)": 9.8, "CCSD(T)": 10.28}, "agreement": "They agree on its sign, and span 0.67 eV (7% of ωB97M-V's).", "of_which_eV": {"zero-point": -0.19, "spin–orbit": 0.0}}]}], "notes": ["In ωB97M-V the lowest dissociative ionisation here is e⁻ + Ni(NH2)2 → Ni(NH2)⁺ + NH2 + 2 e⁻, at 10.87 eV. It's the lowest in the other methods too.", "In ωB97M-V the lowest dissociative attachment here is e⁻ + Ni(NH2)2 → Ni(NH2)⁻ + NH2, at 2.60 eV. Another is lower in CCSD(T)."]}, "structures": [{"species": "Ni(NH2)2", "spin": "triplet", "⟨S²⟩_in_ωB97M-V": 2.01, "spins_relaxed": ["singlet", "triplet"], "electronic_energies_of_other_low_spins_over_this_one_eV": {"singlet": {"ωB97M-V": 0.29, "PBE0-D3(BJ)": 0.29, "r²SCAN-D4": 0.15, "B2GP-PLYP-D3(BJ)": 0.43, "note": "This is a mixture of spins (⟨S²⟩ is 0.77 in ωB97M-V), so the pure singlet's gap may differ much."}}, "starts_relaxed": {"by the learned potential": 66, "by DFT": 10}, "in_ωB97X-D3(BJ)": {"parts": [{"part": "Ni", "count": 1, "Hirshfeld_charge_e": 0.41, "Hirshfeld_spin": 1.6}, {"part": "NH2", "count": 2, "distances_Å": {"Ni–N": 1.792}, "Hirshfeld_charge_e": -0.2, "Hirshfeld_spin": 0.2}], "angles_degrees": {"N–Ni–N": [180]}, "zero_point_energy_eV": 1.358, "harmonic_wavenumbers_cm⁻¹": "145 189 388 401 414 586 637 701 744 1586 1590 3587 3590 3672 3673", "atoms_Å": "Ni 0.000 0.000 0.000; N -1.229 -1.088 -0.720; H -1.971 -0.806 -1.343; H -1.292 -2.084 -0.566; N 1.231 1.085 0.722; H 1.973 0.797 1.342; H 1.296 2.081 0.573"}}, {"species": "Ni(NH2)2⁺", "spin": "doublet", "⟨S²⟩_in_ωB97M-V": 1.59, "spins_relaxed": ["doublet", "quartet", "sextet"], "electronic_energies_of_other_low_spins_over_this_one_eV": {"quartet": {"ωB97M-V": 0.06, "PBE0-D3(BJ)": 0.03, "r²SCAN-D4": 0.11, "B2GP-PLYP-D3(BJ)": -0.61}}, "starts_relaxed": {"by the learned potential": 60, "by DFT": 10}, "in_ωB97X-D3(BJ)": {"parts": [{"part": "Ni", "count": 1, "Hirshfeld_charge_e": 0.51, "Hirshfeld_spin": 1.2}, {"part": "NH2", "count": 1, "distances_Å": {"Ni–N": 1.772}, "Hirshfeld_charge_e": 0.17, "Hirshfeld_spin": 0.61}, {"part": "NH2", "count": 1, "distances_Å": {"Ni–N": 1.867}, "Hirshfeld_charge_e": 0.32, "Hirshfeld_spin": -0.81}], "angles_degrees": {"N–Ni–N": [180]}, "zero_point_energy_eV": 1.343, "harmonic_wavenumbers_cm⁻¹": "94 170 293 444 612 612 695 698 729 1581 1594 3472 3512 3555 3597", "atoms_Å": "Ni 0.000 0.000 0.000; N -1.214 -1.072 -0.719; H -1.959 -0.784 -1.349; H -1.283 -2.076 -0.566; N 1.282 1.127 0.756; H 2.033 0.838 1.385; H 1.347 2.136 0.615"}}, {"species": "Ni(NH2)2⁻", "spin": "doublet", "⟨S²⟩_in_ωB97M-V": 0.77, "spins_relaxed": ["doublet", "quartet"], "starts_relaxed": {"by the learned potential": 24, "by DFT": 5}, "in_ωB97X-D3(BJ)": {"parts": [{"part": "Ni", "count": 1, "Hirshfeld_charge_e": -0.17, "Hirshfeld_spin": 0.89}, {"part": "NH2", "count": 2, "distances_Å": {"Ni–N": 1.842}, "Hirshfeld_charge_e": -0.41, "Hirshfeld_spin": 0.05}], "angles_degrees": {"N–Ni–N": [180]}, "zero_point_energy_eV": 1.262, "harmonic_wavenumbers_cm⁻¹": "131i 128i 152 178 298 525 528 613 614 1548 1548 3550 3552 3628 3629", "atoms_Å": "Ni 0.000 0.000 0.000; N -1.263 -1.116 -0.744; H -2.013 -0.832 -1.359; H -1.310 -2.119 -0.625; N 1.268 1.111 0.744; H 2.011 0.825 1.367; H 1.298 2.117 0.653"}}], "notes_on_the_results": {"doubts": ["The methods disagree on the spin of Ni(NH2)2⁺: the quartet is lower in B2GP-PLYP-D3(BJ), by up to 0.61 eV. The relaxed Ni(NH2)2⁺ is taken as the doublet in every method.", "In ωB97M-V, Ni(NH2)2⁺ is a mixture of spins (⟨S²⟩ is 1.59, against 0.75 for a pure doublet), and no energy is corrected for that.", "In the reference determinant of B2GP-PLYP-D3(BJ), Ni(NH2)2⁻ is a mixture of spins (⟨S²⟩ is 1.30, against 0.75 for a pure doublet), which makes B2GP-PLYP-D3(BJ) less sure.", "Ni(NH2)2⁻ keeps 2 imaginary modes, of up to 131i cm⁻¹, which pushing the atoms that way didn't remove.", "In the reference determinant of CCSD(T), Ni(NH2) is a mixture of spins (⟨S²⟩ is 1.24, against 0.75 for a pure doublet), which makes CCSD(T) and B2GP-PLYP-D3(BJ) less sure.", "In B2GP-PLYP-D3(BJ), Ni(NH2) slid away from the electronic state that it started in.", "The methods disagree on the spin of Ni(NH2)⁻: the singlet is lower in B2GP-PLYP-D3(BJ), by up to 0.45 eV. The relaxed Ni(NH2)⁻ is taken as the triplet in every method.", "In CCSD(T), Ni(NH2)⁻ slid away from the electronic state that it started in.", "In ωB97M-V, Ni(NH2)2⁺ at the neutral's structure is a mixture of spins (⟨S²⟩ is 1.53, against 0.75 for a pure doublet), and no energy is corrected for that.", "In the reference determinant of B2GP-PLYP-D3(BJ), Ni(NH2)2⁻ at the neutral's structure is a mixture of spins (⟨S²⟩ is 1.37, against 0.75 for a pure doublet), which makes B2GP-PLYP-D3(BJ) less sure."]}, "run_times": ["search over shapes, conformers and spins, with the learned potential OrbMol-v2, 2 runs (4 to 7 atoms): 13 to 37 s each on 4 vCPUs (AMD EPYC, Intel Xeon).", "ωB97X-D3(BJ) relaxations of a neutral species, with its vibrations, and its single points in four functionals and with spin–orbit coupling, and its ions at that structure, its Hartree–Fock orbitals and its dipole in small fields, in PySCF, 3 runs (3 to 7 atoms): 36 to 917 s each on 4 vCPUs (AMD EPYC, Intel Xeon).", "CCSD(T) in a quadruple-zeta basis, in PySCF, 9 runs (4 to 7 atoms): 111 to 726 s each on 8 vCPUs (AMD EPYC, Intel Xeon).", "search over the ions' shapes, conformers and spins, with the learned potential OrbMol-v2, 3 runs (3 to 7 atoms): 14 to 46 s each on 4 vCPUs (AMD EPYC, Intel Xeon).", "ωB97X-D3(BJ) relaxations of a cation, with its vibrations, and its single points in four functionals and with spin–orbit coupling, in PySCF, 3 runs (3 to 7 atoms): 22 to 739 s each on 4 vCPUs (AMD EPYC).", "ωB97X-D3(BJ) relaxations of an anion, with its vibrations, and its single points in four functionals and with spin–orbit coupling, in PySCF, 3 runs (3 to 7 atoms): 26 to 747 s each on 4 vCPUs (AMD EPYC, Intel Xeon).", "CCSD(T) in a quadruple-zeta basis, in PySCF, 3 runs (3 atoms): 9 to 10 s each on 4 vCPUs (AMD EPYC)."]}